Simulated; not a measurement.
{"formula": "Ag2Ni2PtO6", "space_group": "C2/m", "property": "orbital make-up of the electronic states", "method": {"name": "r²SCAN+U (U = 2.4 eV on Ni), with Löwdin's projections of the states", "program": "our DFT code", "known_error": "In our tests on eleven compounds of Cr to Ni, VASP's U, which acts on other orbitals than our DFT code's, gave the d states 1 to 9 points more of the valence edge, in one made the lowest empty state another band's, and moved the d states' centre up by up to 0.4 eV and the anion's p down by up to 0.6 in the five where those were compared, while another choice of orbitals often changes a share by 10 to 60% of itself."}, "notes": ["Our DFT code projects the states on free atoms' orbitals, made orthogonal by Löwdin's method, and our own script averages over energy, so counts and shares are approximate.", "A shell's centre is the mean energy of the middle 80% of its filled states, over all its element's atoms, and its marks are the means around their 10% and 90% points. Its count includes its share of the bonds, so a formally empty shell has one too.", "What a shell has below the lowest energy that is counted, as in the 2s bands of N, O and F, is left out, so its count can be short.", "Energies are from the Fermi level, and states are counted down to −12 eV. A shell may have gaps between its marks, so its centre is a mean and needn't be a level. Weight in a distant band can pull a mark far out, and the centre too.", "The U lowers the filled states of the shell that it acts on and raises the empty ones, so these figures depend on its size.", "Densities of states are of both spins, and are converged to about 5%, except beside narrow peaks and in dips. Those at the Fermi level are averaged over about 0.1 eV, so beside a steep edge they take in its tail.", "The rest of the states lies in shells that aren't named, such as most elements' outer s, or in no orbital, as between the atoms. Most metals' empty p shells aren't projected on, so their neighbours' counts and shares take in part of that weight.", "These states are calculated without spin–orbit coupling, which would split Pt 5d.", "The remaining notes are on the crystal's structure and ground state.", "r²SCAN+U can choose the wrong magnetic order, or give one to a crystal that really has none."], "caution": "The crystal's structure or ground state is in some doubt; see the notes after the results.", "structure": {"cell": {"a": 5.251, "b": 8.896, "c": 5.892, "beta": 108.18}, "sites": [["Ag", "4g", 0, 0.3187, 0], ["Ni", "4h", 0, 0.3349, 0.5], ["Pt", "2c", 0, 0, 0.5], ["O", "4i", 0.3924, 0, 0.6967], ["O", "8j", 0.112, 0.1664, 0.3219]], "relaxed_in": "r²SCAN+U (U = 2.4 eV on Ni)", "starting_structure": "a calculated one from the Alexandria database"}, "values": {"filled_shells": {"Ag 4d": {"electrons_per_atom": 9.7, "centre_eV": -3.04, "lower_mark_eV": -4.9, "upper_mark_eV": -1.5}, "Ni 3d": {"electrons_per_atom": 8.2, "centre_eV": -3.28, "lower_mark_eV": -6.0, "upper_mark_eV": -1.5}, "Pt 5d": {"electrons_per_atom": 7.5, "centre_eV": -4.07, "lower_mark_eV": -7.0, "upper_mark_eV": -0.8}, "O 2p": {"electrons_per_atom": 5.0, "centre_eV": -3.91, "lower_mark_eV": -6.7, "upper_mark_eV": -0.9}}, "states_at_the_fermi_level_per_eV_per_atom": 0.32, "mean_states_per_eV_per_atom_in_ranges_from_the_fermi_level": {"−1.5 to 0 eV": 0.65, "−0.3 to 0 eV": 0.36, "0 to 0.3 eV": 0.3, "0 to 1.5 eV": 0.12}, "shares_at_the_fermi_level_percent": {"O 2p": 57, "Ni 3d": 16, "Ag 4d": 14, "Pt 5d": 10, "the rest": 4}, "states_at_the_fermi_level_per_eV_per_atom_of_its_element": {"Ag 4d": 0.24, "Ni 3d": 0.27, "Pt 5d": 0.35, "O 2p": 0.33}}, "ground_state": {"method": "r²SCAN+U", "program": "our DFT code", "energy_above_hull_meV_per_atom": 81, "magnetic_order": "ferromagnetic"}, "notes_on_the_results": {"notes": ["Within 1.5 eV of the Fermi level the density of states, per eV and atom and averaged over about 0.1 eV, is highest (0.96) at −1.25 eV. Within 1.5 eV of the Fermi level it is lowest (0.000) at +1.25 eV.", "The remaining notes are on the crystal's structure and ground state.", "The electrons with a U may settle in several states, and this is the lowest that a search found in this cell.", "The crystal comes out as a metal with its U, which suits insulators: a U favours moments, and an order of charges or orbitals that would open a gap can be missed."]}, "run_times": {"this_property": ["Our DFT code, r²SCAN+U single point with density of states (11 atoms, 448 k-points, 2,700-point k-mesh for the density of states, spin-polarised): 85 s on 16 vCPUs (AMD EPYC)."]}}